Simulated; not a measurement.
{"formula": "ZrCl4", "space_group": "P2/c", "property": "band gap under pressure", "method": {"name": "r²SCAN+rVV10, from cells of slightly less and more volume with the shape and atoms relaxed, at 0 K", "program": "dft", "known_error": "In our tests of r²SCAN on nine mostly stiff crystals without moments, the gap's dE/d ln V was on average 1.0 eV from the measured one and its dE/dP 7 meV per GPa, though a soft crystal's error per GPa can be many times that."}, "notes": ["Its molecules, chains or layers are only weakly bound to one another, so the modulus, and any slope per GPa, is rough.", "The remaining notes are on the crystal's structure and ground state.", "The gap of a halide in r²SCAN+rVV10 is typically 25 to 35% too narrow, by our tests."], "values": {"gap_slope_with_pressure_meV_per_GPa": -161, "gap_slope_with_log_volume_eV": 2.08, "least_direct_gap_slope_with_log_volume_eV": 2.01, "hydrostatic_bulk_modulus_GPa": 12.9}, "structure": {"cell": {"a": 6.307, "b": 7.341, "c": 6.214, "beta": 109.05}, "sites": [["Zr", "2e", 0, 0.1672, 0.25], ["Cl", "4g", 0.2306, 0.1093, 0.9973], ["Cl", "4g", 0.2572, 0.3684, 0.4852]], "relaxed_in": "r²SCAN+rVV10", "starting_structure": "a measured one from the Crystallography Open Database"}, "ground_state": {"method": "r²SCAN+rVV10", "program": "dft", "energy_above_hull_meV_per_atom": 0, "band_gap_eV": 3.92, "magnetic_order": "none"}, "notes_on_the_results": {"notes": ["With 2% less and more volume (steps of 0.02 in ln V), and the shape and atoms relaxed, the pressure changes by +0.28 and −0.23 GPa, which is a bulk modulus of 12.9 GPa. Each 1% of volume changes a by 0.37%, b by 0.41% and c by 0.18%, and the angles too.", "The r²SCAN+rVV10 gap changes by −43 meV when squeezed and by +40 meV when stretched, so dE/d ln V is 2.08 eV and dE/dP is −161.4 meV per GPa.", "The least direct gap changes by −41 meV when squeezed and by +39 meV when stretched, so its dE/d ln V is 2.01 eV and its dE/dP is −156.3 meV per GPa."]}, "run_times": {"this_property": ["r²SCAN+rVV10 relaxation in a fixed cell, 9 runs (10 atoms, 144 k-points): from 6 s (1 step) to 21 s (6 steps) on 16 vCPUs (AMD EPYC), summing to 1.9 min.", "r²SCAN+rVV10 single point with band energies, 3 runs (10 atoms, bands at 65 k-points): from 7 s (40 k-points) to 8 s (45 k-points) on 16 vCPUs (AMD EPYC), summing to 22 s.", "Together these used 37 vCPU-minutes."]}}